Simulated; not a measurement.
{"formula": "Mg14BiSb", "space_group": "P-6m2", "property": "Bader charges", "method": {"name": "r²SCAN, with Bader's analysis of the density", "program": "our DFT code", "known_error": "In our tests on over 100 crystals, our DFT code's and VASP's mean charges of an element differed by 0.01 e in the median, and by about 0.3 e at most, in perchlorates, where our DFT code's match a calculation with all the electrons."}, "notes": ["A Bader charge is not an oxidation state: in a salt it's usually smaller, and in an alloy it also counts how the atoms share the space.", "Our own script averages the atoms' charges, and gives any maximum of the density on a bond between two like atoms of a non-metal or metalloid to those atoms.", "Electrons between the atoms, as in an electride, count as an atom's unless the density has a maximum there.", "The values leave out spin–orbit coupling."], "caution": "Some of these results are doubtful; see the notes after them.", "structure": {"cell": {"a": 6.379, "c": 10.431}, "sites": [["Mg", "2g", 0, 0, 0.2497], ["Mg", "3j", 0.8335, 0.1665, 0], ["Mg", "3k", 0.8347, 0.1653, 0.5], ["Mg", "6n", 0.5039, 0.4961, 0.2531], ["Bi", "1c", "1/3", "2/3", 0], ["Sb", "1d", "1/3", "2/3", 0.5]], "relaxed_in": "r²SCAN", "starting_structure": "a calculated one from the Alexandria database"}, "values": {"mean_charges_e": {"Mg": null, "Bi": -2.65, "Sb": -2.76}, "mean_basin_volumes_Å3": {"Mg": 13.5, "Bi": 53.2, "Sb": 52.1}, "electrons_outside_the_atoms_per_formula_unit": null}, "ground_state": {"method": "r²SCAN", "program": "our DFT code", "energy_above_hull_meV_per_atom": 80, "magnetic_order": "none"}, "notes_on_the_results": {"notes": ["The density has maxima away from the nuclei, whose 7.23 electrons per formula unit belong to no atom.", "Some are so faint that a small change of the density could remove them. Mg has +0.90 e with them and about +0.45 without, so its charge is not settled.", "The basins leave out 20% of the cell, where the density is under 0.001 electrons per bohr³ or belongs to no atom.", "The remaining notes are on the crystal's structure and ground state.", "Learned potentials relaxed some other structures of this formula and put them higher, and DFT didn't calculate them, so one may still be lower."]}, "run_times": {"this_property": ["Our DFT code, r²SCAN single point with Bader charges (16 atoms, 847 k-points): 40 s on 16 vCPUs (Intel Xeon)."]}}